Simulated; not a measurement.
{"series": "Responses to fields and strains: HfO2 with n uncompensated anion vacancies, in a cell of 32 formula units, as a (001) film at -2% strain", "what_changes": "the number n", "about": "These values are gathered from the members' own records, and the series may have further members that aren't given here. A pair of members is compared in the methods that have both. The methods disagree on it if two put it in opposite orders, each by more than any stated margin, and it's otherwise too close to tell if one is within that margin. Signs are counted likewise. A percentage is null where the mean size is within the margin. Agreement between methods doesn't show that they're right.", "quantities": [{"quantity": "the polar phase's static permittivity normal to the film", "methods_and_checks": ["DFT, for one domain at 0 K, from structures that the learned potential PET-MAD proposed. Each functional has its own relaxations. Against measurements, the static permittivity of stress-free cells in r²SCAN+rVV10 had errors of −31 to +145% (8 values) in HfO2 and its alloys and −11 to +27% (6 values) in ZrO2 and its alloys."], "members": [{"member": "n = 0 (Hf32O64)", "r²SCAN+rVV10": 20.4, "r²SCAN": 20.9, "PBEsol": 21.3, "LDA": 20.2}, {"member": "n = 1 (Hf32O63)", "r²SCAN+rVV10": 20.7, "r²SCAN": 21.1, "PBEsol": 21.4, "LDA": 20.4}, {"member": "n = 2 (Hf32O62)", "r²SCAN+rVV10": 20.9, "r²SCAN": 21.3, "PBEsol": 21.7, "LDA": 20.7}], "agreement": {"margin": 0.2, "all methods": {"on_each_member's_sign": {"agree": 3, "disagree": 0}, "on_each_pair's_order": {"agree": 1, "disagree": 0, "too_close_to_tell": 2}}, "r²SCAN against r²SCAN+rVV10": {"on_each_member's_sign": {"agree": 3, "disagree": 0}, "on_each_pair's_order": {"agree": 1, "disagree": 0, "too_close_to_tell": 2}, "mean_difference": 0.433, "mean_absolute_difference_as_percent_of_the_mean_size": 2.1, "mean_absolute_difference_in_changes_between_members_as_percent_of_their_mean_size": 20.0}, "PBEsol against r²SCAN+rVV10": {"on_each_member's_sign": {"agree": 3, "disagree": 0}, "on_each_pair's_order": {"agree": 1, "disagree": 0, "too_close_to_tell": 2}, "mean_difference": 0.8, "mean_absolute_difference_as_percent_of_the_mean_size": 3.9, "mean_absolute_difference_in_changes_between_members_as_percent_of_their_mean_size": 40.0}, "LDA against r²SCAN+rVV10": {"on_each_member's_sign": {"agree": 3, "disagree": 0}, "on_each_pair's_order": {"agree": 1, "disagree": 0, "too_close_to_tell": 2}, "mean_difference": -0.233, "mean_absolute_difference_as_percent_of_the_mean_size": 1.1, "mean_absolute_difference_in_changes_between_members_as_percent_of_their_mean_size": 20.0}}}, {"quantity": "the polar phase's e33, in C/m²", "methods_and_checks": ["DFT, for one domain at 0 K, from structures that the learned potential PET-MAD proposed. Each functional has its own relaxations. Signs are for an axis along the polarisation, as counted from the fluorite structure. This quantity wasn't checked against measurements in HfO2 or ZrO2."], "members": [{"member": "n = 0 (Hf32O64)", "r²SCAN+rVV10": -0.82, "r²SCAN": -0.65, "PBEsol": -0.75, "LDA": -0.92}, {"member": "n = 1 (Hf32O63)", "r²SCAN+rVV10": -0.96, "r²SCAN": -0.79, "PBEsol": -0.9, "LDA": -1.08}, {"member": "n = 2 (Hf32O62)", "r²SCAN+rVV10": -1.12, "r²SCAN": -0.93, "PBEsol": -1.05, "LDA": -1.25}], "agreement": {"margin": 0.015, "all methods": {"on_each_member's_sign": {"agree": 3, "disagree": 0}, "on_each_pair's_order": {"agree": 3, "disagree": 0}}, "r²SCAN against r²SCAN+rVV10": {"on_each_member's_sign": {"agree": 3, "disagree": 0}, "on_each_pair's_order": {"agree": 3, "disagree": 0}, "mean_difference": 0.177, "mean_absolute_difference_as_percent_of_the_mean_size": 18.3, "mean_absolute_difference_in_changes_between_members_as_percent_of_their_mean_size": 6.7}, "PBEsol against r²SCAN+rVV10": {"on_each_member's_sign": {"agree": 3, "disagree": 0}, "on_each_pair's_order": {"agree": 3, "disagree": 0}, "mean_difference": 0.0667, "mean_absolute_difference_as_percent_of_the_mean_size": 6.9, "mean_absolute_difference_in_changes_between_members_as_percent_of_their_mean_size": 3.3}, "LDA against r²SCAN+rVV10": {"on_each_member's_sign": {"agree": 3, "disagree": 0}, "on_each_pair's_order": {"agree": 3, "disagree": 0}, "mean_difference": -0.117, "mean_absolute_difference_as_percent_of_the_mean_size": 12.1, "mean_absolute_difference_in_changes_between_members_as_percent_of_their_mean_size": 10.0}}}, {"quantity": "the polar phase's d33 with its plane clamped, in pm/V", "methods_and_checks": ["DFT, for one domain at 0 K, from structures that the learned potential PET-MAD proposed. Each functional has its own relaxations. Signs are for an axis along the polarisation, as counted from the fluorite structure. This quantity wasn't checked against measurements in HfO2 or ZrO2."], "members": [{"member": "n = 0 (Hf32O64)", "r²SCAN+rVV10": -1.87, "r²SCAN": -1.47, "PBEsol": -1.77, "LDA": -2.09}, {"member": "n = 1 (Hf32O63)", "r²SCAN+rVV10": -2.25, "r²SCAN": -1.84, "PBEsol": -2.19, "LDA": -2.54}, {"member": "n = 2 (Hf32O62)", "r²SCAN+rVV10": -2.71, "r²SCAN": -2.24, "PBEsol": -2.68, "LDA": -3.09}], "agreement": {"margin": 0.05, "all methods": {"on_each_member's_sign": {"agree": 3, "disagree": 0}, "on_each_pair's_order": {"agree": 3, "disagree": 0}}, "r²SCAN against r²SCAN+rVV10": {"on_each_member's_sign": {"agree": 3, "disagree": 0}, "on_each_pair's_order": {"agree": 3, "disagree": 0}, "mean_difference": 0.427, "mean_absolute_difference_as_percent_of_the_mean_size": 18.7, "mean_absolute_difference_in_changes_between_members_as_percent_of_their_mean_size": 8.3}, "PBEsol against r²SCAN+rVV10": {"on_each_member's_sign": {"agree": 3, "disagree": 0}, "on_each_pair's_order": {"agree": 3, "disagree": 0}, "mean_difference": 0.0633, "mean_absolute_difference_as_percent_of_the_mean_size": 2.8, "mean_absolute_difference_in_changes_between_members_as_percent_of_their_mean_size": 8.3}, "LDA against r²SCAN+rVV10": {"on_each_member's_sign": {"agree": 3, "disagree": 0}, "on_each_pair's_order": {"agree": 3, "disagree": 0}, "mean_difference": -0.297, "mean_absolute_difference_as_percent_of_the_mean_size": 13.0, "mean_absolute_difference_in_changes_between_members_as_percent_of_their_mean_size": 19.0}}}, {"quantity": "the tetragonal phase's static permittivity normal to the film, with its fourfold axis along the film's normal", "methods_and_checks": ["DFT, for one domain at 0 K, from structures that the learned potential PET-MAD proposed. Each functional has its own relaxations. Against measurements, the static permittivity of stress-free cells in r²SCAN+rVV10 had errors of −31 to +145% (8 values) in HfO2 and its alloys and −11 to +27% (6 values) in ZrO2 and its alloys."], "members": [{"member": "n = 0 (Hf32O64)", "r²SCAN+rVV10": 16.5, "r²SCAN": 16.4, "PBEsol": 17.6, "LDA": 17.8}, {"member": "n = 1 (Hf32O63)", "r²SCAN+rVV10": 16.7, "r²SCAN": 16.6, "PBEsol": 17.8, "LDA": 17.9}, {"member": "n = 2 (Hf32O62)", "note": "In r²SCAN the tetragonal cell has distorted with the cell's own period, and only 38% of the Hf and Zr that could have eight bonds keep them. That can halve its permittivity. The other methods are in a less distorted form.", "r²SCAN+rVV10": 17.1, "r²SCAN": 18.3, "PBEsol": 18.3, "LDA": 18.5}], "agreement": {"margin": 0.2, "all methods": {"on_each_member's_sign": {"agree": 3, "disagree": 0}, "on_each_pair's_order": {"agree": 2, "disagree": 0, "too_close_to_tell": 1}}, "r²SCAN against r²SCAN+rVV10": {"on_each_member's_sign": {"agree": 3, "disagree": 0}, "on_each_pair's_order": {"agree": 2, "disagree": 0, "too_close_to_tell": 1}, "mean_difference": 0.333, "mean_absolute_difference_as_percent_of_the_mean_size": 2.8, "mean_absolute_difference_in_changes_between_members_as_percent_of_their_mean_size": 216.7}, "PBEsol against r²SCAN+rVV10": {"on_each_member's_sign": {"agree": 3, "disagree": 0}, "on_each_pair's_order": {"agree": 2, "disagree": 0, "too_close_to_tell": 1}, "mean_difference": 1.13, "mean_absolute_difference_as_percent_of_the_mean_size": 6.8, "mean_absolute_difference_in_changes_between_members_as_percent_of_their_mean_size": 16.7}, "LDA against r²SCAN+rVV10": {"on_each_member's_sign": {"agree": 3, "disagree": 0}, "on_each_pair's_order": {"agree": 2, "disagree": 0, "too_close_to_tell": 1}, "mean_difference": 1.3, "mean_absolute_difference_as_percent_of_the_mean_size": 7.8, "mean_absolute_difference_in_changes_between_members_as_percent_of_their_mean_size": 33.3}}}, {"quantity": "the monoclinic phase's static permittivity normal to the film, with its long axis (when stress-free) along the film's normal and its twofold axis in the film's plane", "methods_and_checks": ["DFT, for one domain at 0 K, from structures that the learned potential PET-MAD proposed. Each functional has its own relaxations. Against measurements, the static permittivity of stress-free cells in r²SCAN+rVV10 had errors of −31 to +145% (8 values) in HfO2 and its alloys and −11 to +27% (6 values) in ZrO2 and its alloys."], "members": [{"member": "n = 0 (Hf32O64)", "r²SCAN+rVV10": 14.3, "r²SCAN": 14.5, "PBEsol": 14.9, "LDA": 14.2}, {"member": "n = 1 (Hf32O63)", "r²SCAN+rVV10": 14.3, "r²SCAN": 14.5, "PBEsol": 14.9, "LDA": 14.2}, {"member": "n = 2 (Hf32O62)", "r²SCAN+rVV10": 14.5, "r²SCAN": 14.7, "PBEsol": 15.1, "LDA": 14.5}], "agreement": {"margin": 0.2, "all methods": {"on_each_member's_sign": {"agree": 3, "disagree": 0}, "on_each_pair's_order": {"agree": 0, "disagree": 0, "too_close_to_tell": 3}}, "r²SCAN against r²SCAN+rVV10": {"on_each_member's_sign": {"agree": 3, "disagree": 0}, "on_each_pair's_order": {"agree": 0, "disagree": 0, "too_close_to_tell": 3}, "mean_difference": 0.2, "mean_absolute_difference_as_percent_of_the_mean_size": 1.4, "mean_absolute_difference_in_changes_between_members_as_percent_of_their_mean_size": null}, "PBEsol against r²SCAN+rVV10": {"on_each_member's_sign": {"agree": 3, "disagree": 0}, "on_each_pair's_order": {"agree": 0, "disagree": 0, "too_close_to_tell": 3}, "mean_difference": 0.6, "mean_absolute_difference_as_percent_of_the_mean_size": 4.2, "mean_absolute_difference_in_changes_between_members_as_percent_of_their_mean_size": null}, "LDA against r²SCAN+rVV10": {"on_each_member's_sign": {"agree": 3, "disagree": 0}, "on_each_pair's_order": {"agree": 0, "disagree": 0, "too_close_to_tell": 3}, "mean_difference": -0.0667, "mean_absolute_difference_as_percent_of_the_mean_size": 0.5, "mean_absolute_difference_in_changes_between_members_as_percent_of_their_mean_size": null}}}]}